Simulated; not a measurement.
{"formula": "Y8P3Te3S", "space_group": "R-3m", "property": "optical response and colour of a metal", "method": {"name": "r²SCAN+rVV10", "program": "dft", "known_error": "In our tests on 21 metals, its reflectance near 633 nm missed the measured one by 4 percentage points in the median, but by 19 to 28 in copper, TiN and AuAl₂, and in an earlier test by 38 in VN."}, "notes": ["The spectrum is that of independent particles, without local fields or spin–orbit coupling. The free electrons' damping isn't calculated, but taken as 0.1 eV. The transitions between bands are smeared by 0.1 eV, and their lifetimes, which would smooth peaks and dips, are left out.", "A reflectance is a flat surface's at normal incidence, and the colour is that of its mirror reflection in daylight. They and ε are means over polarisations. The film is free-standing and has that mean ε, and the sunlight is AM1.5G. The sphere is far smaller than the wavelength, and a value for a range is a mean over photon energy.", "The lowest plasmon is taken as the first energy at which ε₁ rises through zero with an ε₂ under 2, or under 5 if that zero is sharp. The strongest peak of energy loss can lie far higher. Over 8 eV ε₁ often grazes zero, so the plasmon can be many eV wide, and another zero could have counted. Its energy hasn't been tested against measurement."], "values": {"unscreened_plasma_energy_of_free_electrons_eV": 2.4, "least_unscreened_plasma_energy_over_polarisations_eV": 1.55, "polarisation_of_plasmon_and_onset": "across c", "lowest_plasmon_eV": 16.17, "interband_onset_eV": null, "reflectance_percent": {"450 nm": 29, "550 nm": 28, "633 nm": 29, "650 nm": 31}, "permittivity_at_633_nm": {"ε1": 2.7, "ε2": 7.0}, "interband_ε2": {"0.5 eV": 45, "0.75 eV": 22, "1 eV": 11, "1.25 eV": 9.5, "1.5 eV": 6.5, "2 eV": 6.6, "3 eV": 6.7, "5 eV": 8.0}, "colour_CIELAB": {"L*": 60, "a*": 2, "b*": -1, "C*": 2}, "sunlight_absorbed_by_an_opaque_piece_percent": 58, "daylight_through_a_10_nm_film_percent": 53, "width_of_hyperbolic_range_eV": 0.0, "absorption_of_a_small_sphere_in_water_um2_per_um3": {"400 to 700 nm": 18, "700 to 1350 nm": 14}, "mean_interband_ε2_from_800_to_2500_nm": 16}, "structure": {"cell": {"a": 8.119, "c": 20.764}, "sites": [["Y", "6c", 0, 0, 0.2362], ["Y", "18h", 0.1633, 0.8367, 0.0946], ["P", "9d", 0.5, 0, 0.5], ["Te", "9e", 0.5, 0, 0], ["S", "3b", 0, 0, 0.5]], "relaxed_in": "r²SCAN+rVV10", "starting_structure": "a calculated one from the Alexandria database"}, "ground_state": {"method": "r²SCAN+rVV10", "program": "dft", "energy_above_hull_meV_per_atom": 64, "magnetic_order": "none"}, "notes_on_the_results": {"notes": ["The free electrons' plasma energy is 2.40 eV (2.7 across c and 1.5 along c). The plasmon is given for light polarised across c, where the crystal conducts best. That polarisation's ε₁ first rises through zero at 1.80 eV, but with an ε₂ of 4.5 that is too damped to count as a plasmon. With such a loss a zero counts only if its width is under a fifth of its energy, and this one's width is 0.78 eV. The lowest zero that is sharp, or has little loss, is the plasmon at 16.17 eV.", "Up to 8 eV, the mean ε₂ of the transitions between bands has a local peak of 8.1 at 5.3 eV. For light polarised across c, the ε₂ of the transitions between bands is already over 1 at 0.3 eV, the lowest energy that is looked at, so no onset is given. A clear window, in which it stays under 1 just above the plasmon, is looked for only where the plasmon lies under 5 eV.", "At 633 nm, by axis, ε is 1.4 + 4.6i across c and 5.2 + 12i along c. Depending on the polarisation, it reflects 24% across c and 40% along c, a contrast of 16 points.", "Between 0.5 and 5 eV, a small sphere of it in water absorbs with its most prominent peak at 1.62 eV, where its cross-section for each volume is 24 μm² per μm³ and ε is −2.4 + 5.1i for the polarisation that absorbs most. By 5 eV that cross-section has risen further, to 41. The sphere's plasmon needs ε₁ near −3.5 and a small ε₂.", "From 0.84 eV to 1.79 eV, ε₁ is negative for one polarisation and positive for another, and that is the widest of several such stretches. But to count as hyperbolic it has to be larger in size than ε₂ in both, and no such range is 0.05 eV wide. Within that stretch it comes nearest at 1.38 eV, where ε is −6.7 + 7.6i across c and 7.6 + 8.7i along c."]}, "run_times": {"this_property": ["r²SCAN+rVV10 single point with independent-particle optics (15 atoms, 196 k-points, 228 bands, k·p interpolation between the k-points): 54 s on 16 vCPUs (Intel Xeon)."]}}